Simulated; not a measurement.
{"formula": "TaRuAs", "space_group": "F-43m", "property": "piezoelectric response", "method": {"name": "r²SCAN, from the Berry phases and stresses of strained cells, the Born charges and the vibrations at Γ, at 0 K", "program": "dft", "known_error": "In our tests of r²SCAN on three crystals like wurtzite, d₃₃ was 2 to 20% from the measured one, and a soft crystal's coefficients, or those whose electrons' and atoms' parts largely cancel, can be much further off."}, "notes": ["The coefficients are the independent ones of one domain, in Voigt's notation, with x along a and y in the plane of a and b. e is for a held strain, and d for a free crystal. Both change sign in the inverted crystal.", "The values leave out spin–orbit coupling."], "structure": {"cell": {"a": 5.934}, "sites": [["Ta", "4a", 0, 0, 0], ["Ru", "4c", 0.25, 0.25, 0.25], ["As", "4b", 0.5, 0.5, 0.5]], "relaxed_in": "r²SCAN", "starting_structure": "a calculated one from the Alexandria database"}, "values": {"largest_longitudinal_e_C_per_m2": 0.47, "largest_longitudinal_d_pC_per_N": 2.7, "largest_shear_d_pC_per_N": 4.7, "size_of_hydrostatic_d_pC_per_N": 0.0, "largest_longitudinal_g_mV_m_per_N": 10.5, "largest_thickness_coupling_k2_percent": 0.3, "largest_shear_thickness_coupling_k2_percent": 0.7, "largest_clamped_film_e31f_C_per_m2": 0.46, "largest_harvesting_figure_GPa": 0.82, "e_C_per_m2": {"e14": -0.4}, "d_pC_per_N": {"d14": -4.7}, "elastic_constants_GPa": {"C11": 284, "C12": 169, "C44": 85.7}}, "ground_state": {"method": "r²SCAN", "program": "dft", "energy_above_hull_meV_per_atom": 0, "magnetic_order": "none"}, "notes_on_the_results": {"notes": ["The longitudinal e is largest in size along [111], at −0.47 C/m². Of that, −0.77 comes from the electrons with the atoms held, and +0.30 from the atoms' shifts, to which the vibration at 179 cm⁻¹ (54% As and 41% Ta, by kinetic energy) gives +0.76.", "A plate's most nearly longitudinal thickness vibration has a coupling k² of up to 0.3%, with the plate's normal along [111]. Along it, the static permittivity with the cell held is 29.0, and the stiffness against stretching is 321 GPa. A shear thickness vibration's k² is up to 0.7%, with the normal along [110]. Its motion is along (x, y, z) = (0.00, 0.00, 1.00), with an e of 0.40 C/m² in size and a stiffness at zero field of 85.7 GPa. The static permittivity along that normal is 29.0.", "In a film that its substrate holds in the plane, the transverse coefficient e₃₁,f, which is the charge on its faces for a stretch in the plane, is up to 0.46 C/m² in size, with the film's normal along (x, y, z) = (0.53, 0.53, 0.66). With that normal, e₃₁,f is +0.46 C/m² for a stretch along (x, y, z) = (0.71, −0.71, 0.00), against +0.40 for one across that. Of the +0.46, +0.76 comes from the electrons with the atoms held, and −0.30 from the atoms' shifts, to which the vibration at 179 cm⁻¹ (54% As and 41% Ta, by kinetic energy) gives −0.75. The harvesting figure e₃₁,f²/ε is up to 0.82 GPa, with the normal along (x, y, z) = (0.53, 0.53, 0.66), where the film's relative permittivity is 29.1.", "In size, the largest longitudinal d is 2.7 pC/N, along [111]. The largest voltage coefficient g of a plate with electrodes on its faces, which is d over the free crystal's permittivity, both along its normal, is 10.5 mV m/N, along [111]. The largest shear coefficient of any cut is 4.7 pC/N in size, with the field along [001], and the shear in the plane normal to the field. The crystal isn't polar, so an equal pressure on all sides gives no polarisation.", "The remaining notes are on the crystal's structure and ground state.", "At its size, the gap in r²SCAN is typically 20 to 40% too narrow, by our tests, and can be under half the real one."]}, "run_times": {"this_property": ["r²SCAN DFPT Γ-point phonons, permittivity and Born charges with their ground state (3 atoms, 432 k-points, further k-points of its own for the field's response): 23 s on 4 vCPUs (AMD EPYC).", "r²SCAN single point with Berry-phase polarisation, 3 runs (3 atoms, 8×8×8 k-mesh): 4 to 7 s each on 4 vCPUs (AMD EPYC), summing to 18 s.", "Together these used 2.7 vCPU-minutes."]}}